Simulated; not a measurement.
{"formula": "PbSO4", "space_group": "Pnma", "property": "phonon spectrum", "method": {"name": "harmonic phonons by finite displacements in r²SCAN", "program": "Our DFT code for the forces and phonopy 4.13 for the interpolation, with our own scripts for the force constants and sums", "known_error": "In our tests of r²SCAN, 11 of 136 crystals with a measured structure had an imaginary mode, and in 7 crystals whose lowest mode was at 20i to 73i cm⁻¹, VASP's lay within 9 cm⁻¹ of it."}, "notes": ["The force constants are from frozen waves at 8 distinct wavevectors, on a superlattice that is at least 10 Å across.", "The LO–TO splitting is from Born charges and ε∞ found by perturbation theory in our DFT code with r²SCAN.", "The optical frequencies at Γ are without the shift of the longitudinal modes.", "The zone's boundary is listed only where a wave doubles the cell.", "The dispersion's lines are in the reciprocal axes of the conventional cell, and run from Γ up to the wave that doubles the primitive cell. A point with * is interpolated, which is least sure for the lowest branches, and can make a real mode imaginary. At ζ = 0 the longitudinal modes have their shift for that direction.", "A negative frequency is an imaginary one.", "Wavevectors q are in the reciprocal axes of the conventional cell.", "The vibrations are calculated without spin–orbit coupling, which can shift them with such heavy atoms.", "The remaining notes are on the crystal's structure and ground state.", "The gap in r²SCAN is typically 20 to 30% too narrow, by our tests.", "With spin–orbit coupling a gap in r²SCAN is usually too narrow, so it needn't be nearer the real one than the gap without."], "caution": "Some of these results are doubtful; see the notes after them.", "structure": {"cell": {"a": 8.456, "b": 5.417, "c": 6.983}, "sites": [["Pb", "4c", 0.1914, 0.25, 0.1696], ["S", "4c", 0.065, 0.25, 0.6822], ["O", "4c", 0.1957, 0.25, 0.5408], ["O", "4c", 0.4087, 0.25, 0.9081], ["O", "8d", 0.0815, 0.0264, 0.806]], "relaxed_in": "r²SCAN", "starting_structure": "a measured one from the Crystallography Open Database"}, "values": {"has_imaginary_modes": true, "most_imaginary_frequency_cm-1": -21, "most_imaginary_at": "Γ", "highest_frequency_cm-1": 1223, "optical_frequencies_at_gamma_cm-1": [-21, 29, 31, 35, 38, 44, 46, 61, 68, 70, 77, 80, 86, 98, 99, 111, 115, 117, 122, 131, 134, 138, 138, 141, 143, 146, 155, 156, 160, 179, 188, 196, 213, 429, 430, 430, 432, 444, 444, 451, 457, 578, 579, 586, 589, 595, 596, 596, 602, 612, 616, 636, 637, 970, 971, 973, 980, 1021, 1028, 1030, 1052, 1055, 1062, 1078, 1086, 1135, 1148, 1159, 1211], "highest_longitudinal_frequency_at_gamma_cm-1": 1223, "frequencies_at_zone_boundary_cm-1": {"q = (1/2, 0, 0)": [8, 8, 33, 33, 33, 33, 46, 46, 54, 54, 62, 62, 77, 77, 87, 87, 93, 93, 120, 120, 121, 121, 126, 126, 143, 143, 161, 161, 165, 165, 171, 171, 176, 176, 212, 212, 428, 428, 438, 438, 444, 444, 448, 448, 579, 579, 588, 588, 596, 596, 599, 599, 625, 625, 636, 636, 970, 970, 977, 977, 1024, 1024, 1041, 1041, 1062, 1062, 1080, 1080, 1147, 1147, 1217, 1217], "q = (0, 1/2, 1/2)": [14, 14, 31, 31, 42, 42, 43, 43, 44, 44, 71, 71, 94, 94, 98, 98, 120, 120, 130, 130, 131, 131, 135, 135, 142, 142, 149, 149, 152, 152, 178, 178, 184, 184, 193, 193, 423, 423, 426, 426, 436, 436, 466, 466, 583, 583, 585, 585, 599, 599, 608, 608, 618, 618, 624, 624, 971, 971, 972, 972, 1037, 1037, 1049, 1049, 1068, 1068, 1123, 1123, 1146, 1146, 1171, 1171], "q = (1/2, 0, 1/2)": [18, 18, 30, 30, 40, 40, 47, 47, 62, 62, 65, 65, 79, 79, 91, 91, 100, 100, 124, 124, 135, 135, 136, 136, 138, 138, 144, 144, 161, 161, 171, 171, 184, 184, 196, 196, 424, 424, 435, 435, 436, 436, 449, 449, 580, 580, 590, 590, 594, 594, 600, 600, 630, 630, 630, 630, 972, 972, 975, 975, 1028, 1028, 1038, 1038, 1076, 1076, 1091, 1091, 1146, 1146, 1195, 1195], "q = (0, 0, 1/2)": [21, 21, 23, 23, 35, 35, 50, 50, 59, 59, 68, 68, 79, 79, 80, 80, 98, 98, 126, 126, 130, 130, 134, 134, 139, 139, 144, 144, 159, 159, 172, 172, 190, 190, 200, 200, 422, 422, 435, 435, 441, 441, 451, 451, 580, 580, 592, 592, 594, 594, 602, 602, 614, 614, 637, 637, 971, 971, 976, 976, 1024, 1024, 1041, 1041, 1072, 1072, 1121, 1121, 1143, 1143, 1179, 1179], "q = (1/2, 1/2, 0)": [28, 28, 28, 28, 49, 49, 49, 49, 67, 67, 67, 67, 78, 78, 78, 78, 111, 111, 111, 111, 120, 120, 120, 120, 150, 150, 150, 150, 174, 174, 174, 174, 182, 182, 182, 182, 430, 430, 430, 430, 454, 454, 454, 454, 587, 587, 587, 587, 600, 600, 600, 600, 621, 621, 621, 621, 972, 972, 972, 972, 1052, 1052, 1052, 1052, 1075, 1075, 1075, 1075, 1164, 1164, 1164, 1164], "q = (0, 1/2, 0)": [30, 30, 38, 38, 42, 42, 44, 44, 64, 64, 76, 76, 80, 80, 86, 86, 97, 97, 127, 127, 129, 129, 136, 136, 149, 149, 154, 154, 160, 160, 168, 168, 173, 173, 185, 185, 429, 429, 435, 435, 435, 435, 470, 470, 583, 583, 590, 590, 599, 599, 603, 603, 617, 617, 624, 624, 972, 972, 972, 972, 1034, 1034, 1054, 1054, 1075, 1075, 1107, 1107, 1141, 1141, 1175, 1175], "q = (1/2, 1/2, 1/2)": [31, 31, 31, 31, 44, 44, 44, 44, 71, 71, 71, 71, 94, 94, 94, 94, 119, 119, 119, 119, 122, 122, 122, 122, 148, 148, 148, 148, 175, 175, 175, 175, 184, 184, 184, 184, 426, 426, 426, 426, 451, 451, 451, 451, 583, 583, 583, 583, 603, 603, 603, 603, 621, 621, 621, 621, 971, 971, 971, 971, 1044, 1044, 1044, 1044, 1093, 1093, 1093, 1093, 1160, 1160, 1160, 1160]}, "dispersion_cm-1": {"(ζ, 0, 0)": {"ζ = 0": [-21, 0, 0, 0, 29, 31, 35, 38, 46, 49, 61, 68, 70, 77, 86, 98, 99, 111, 115, 115, 122, 131, 134, 137, 138, 141, 143, 146, 155, 156, 160, 179, 188, 196, 212, 213, 429, 430, 430, 432, 444, 444, 451, 457, 578, 579, 586, 590, 595, 596, 596, 603, 612, 635, 636, 637, 971, 971, 973, 980, 1021, 1028, 1030, 1052, 1055, 1062, 1082, 1086, 1135, 1159, 1211, 1223], "ζ = 1/4*": [-16, 13, 20, 29, 34, 35, 38, 39, 44, 54, 59, 65, 73, 76, 88, 97, 99, 101, 110, 116, 121, 126, 128, 137, 142, 143, 147, 154, 159, 161, 164, 177, 181, 190, 212, 213, 428, 429, 434, 435, 442, 445, 450, 453, 578, 579, 586, 589, 596, 596, 597, 602, 616, 632, 635, 637, 970, 971, 975, 979, 1022, 1027, 1034, 1049, 1058, 1063, 1080, 1084, 1139, 1155, 1213, 1222], "ζ = 1/2": [8, 8, 33, 33, 33, 33, 46, 46, 54, 54, 62, 62, 77, 77, 87, 87, 93, 93, 120, 120, 121, 121, 126, 126, 143, 143, 161, 161, 165, 165, 171, 171, 176, 176, 212, 212, 428, 428, 438, 438, 444, 444, 448, 448, 579, 579, 588, 588, 596, 596, 599, 599, 625, 625, 636, 636, 970, 970, 977, 977, 1024, 1024, 1041, 1041, 1062, 1062, 1080, 1080, 1147, 1147, 1217, 1217]}, "(0, ζ, 0)": {"ζ = 0": [-21, 0, 0, 0, 31, 35, 38, 44, 46, 61, 68, 70, 77, 79, 80, 86, 98, 99, 111, 117, 122, 131, 134, 138, 138, 141, 143, 146, 155, 156, 160, 179, 188, 192, 197, 213, 429, 430, 430, 432, 444, 444, 451, 457, 579, 586, 589, 595, 596, 596, 598, 603, 612, 616, 636, 637, 970, 971, 973, 980, 1028, 1030, 1052, 1055, 1062, 1078, 1086, 1128, 1135, 1148, 1159, 1211], "ζ = 1/4*": [21, 26, 29, 29, 34, 36, 43, 54, 56, 59, 62, 77, 78, 78, 82, 87, 97, 103, 115, 117, 122, 134, 137, 140, 146, 147, 148, 152, 159, 159, 167, 174, 179, 183, 190, 192, 428, 430, 430, 438, 444, 448, 452, 458, 582, 584, 589, 592, 597, 598, 600, 603, 614, 617, 630, 631, 969, 971, 972, 977, 1031, 1043, 1043, 1060, 1064, 1083, 1085, 1122, 1138, 1145, 1162, 1197], "ζ = 1/2": [30, 30, 38, 38, 42, 42, 44, 44, 64, 64, 76, 76, 80, 80, 86, 86, 97, 97, 127, 127, 129, 129, 136, 136, 149, 149, 154, 154, 160, 160, 168, 168, 173, 173, 185, 185, 429, 429, 435, 435, 435, 435, 470, 470, 583, 583, 590, 590, 599, 599, 603, 603, 617, 617, 624, 624, 972, 972, 972, 972, 1034, 1034, 1054, 1054, 1075, 1075, 1107, 1107, 1141, 1141, 1175, 1175]}, "(0, 0, ζ)": {"ζ = 0": [-21, 0, 0, 0, 29, 31, 35, 38, 44, 46, 61, 68, 74, 80, 86, 98, 99, 111, 115, 117, 122, 129, 131, 134, 138, 138, 143, 146, 155, 156, 160, 179, 188, 192, 196, 219, 429, 430, 431, 432, 444, 444, 451, 457, 578, 579, 589, 595, 596, 596, 599, 603, 612, 616, 636, 637, 970, 973, 973, 980, 1021, 1028, 1030, 1052, 1062, 1078, 1086, 1135, 1141, 1148, 1159, 1214], "ζ = 1/4*": [-14, 14, 23, 29, 33, 34, 44, 45, 50, 51, 65, 67, 77, 81, 81, 88, 95, 100, 120, 123, 128, 131, 134, 136, 139, 142, 146, 147, 149, 155, 171, 173, 187, 190, 197, 214, 425, 426, 432, 434, 439, 448, 451, 452, 579, 579, 590, 594, 595, 595, 600, 603, 613, 615, 637, 637, 970, 972, 974, 979, 1022, 1026, 1034, 1049, 1066, 1075, 1099, 1133, 1140, 1147, 1162, 1202], "ζ = 1/2": [21, 21, 23, 23, 35, 35, 50, 50, 59, 59, 68, 68, 79, 79, 80, 80, 98, 98, 126, 126, 130, 130, 134, 134, 139, 139, 144, 144, 159, 159, 172, 172, 190, 190, 200, 200, 422, 422, 435, 435, 441, 441, 451, 451, 580, 580, 592, 592, 594, 594, 602, 602, 614, 614, 637, 637, 971, 971, 976, 976, 1024, 1024, 1041, 1041, 1072, 1072, 1121, 1121, 1143, 1143, 1179, 1179]}}, "density_of_states": {"bin_width_cm-1": 100, "percent_of_modes": [23, 26, 1, 0, 11, 8, 8, 0, 0, 6, 10, 6, 0], "percent_imaginary": 0.2}, "mean_frequency_cm-1": null, "zero_point_energy_meV_per_atom": null, "vibrational_entropy_J_per_K_mol_atoms": null, "isochoric_heat_capacity_J_per_K_mol_atoms": null}, "measured": ["The measured heat capacity is 17.2 J/(K·mol of atoms), at 298 K (quoted by the CRC Handbook of Chemistry and Physics, 2000).", "The measured standard entropy is 24.75 J/(K·mol of atoms), at 298 K (assessed by Robie and Hemingway, U.S. Geological Survey Bulletin 2131, 1995).", "A measured heat capacity is at constant pressure, and so tends to lie above one at constant volume. It also includes any share of the spins and of the conduction electrons.", "A measured entropy includes any share of the spins and of the conduction electrons, and what expansion adds, which a value at a fixed volume leaves out.", "Measured: highest zone-centre phonon 1157 cm⁻¹ (Raman)."], "ground_state": {"method": "r²SCAN", "program": "our DFT code", "energy_above_hull_meV_per_atom": 0, "magnetic_order": "none"}, "notes_on_the_results": {"notes": ["There are imaginary modes at 1 of the 8 wavevectors that were calculated. The lowest calculated mode is 21i cm⁻¹ at Γ. It has 79% of its kinetic energy on Pb and 21% on O, and moves the atoms mostly along b. O moves furthest. So the crystal would probably distort at 0 K, unless zero-point motion prevents it. Heat can make such a structure stable, which harmonic phonons can't show.", "The sums over the modes don't count as values, since they need every mode to be real. With every imaginary mode, which is 0.2% of all, taken as a real one of the same size, the sums over the zone give a mean frequency of 440 cm⁻¹, a zero-point energy of 81.8 meV per atom, and at 298 K an entropy of 25.4 and a heat capacity of 17.1 J/(K·mol of atoms). The lowest gap in the spectrum runs from 219 to 422 cm⁻¹."]}, "run_times": {"this_property": ["Our DFT code, r²SCAN single point (24 atoms, 64 k-points): 29 s on 4 vCPUs (Intel Xeon).", "Our DFT code, r²SCAN single point, 93 runs: from 6 s (24 atoms, 64 k-points) to 60 s (48 atoms, 32 k-points) on 16 vCPUs, summing to 34 min.", "Our DFT code, r²SCAN DFPT permittivity and Born charges with their ground state (24 atoms, 36 k-points, further k-points of its own for the field's response): 16 s on 16 vCPUs (Intel Xeon).", "phonopy, phonon spectrum and thermal properties from given force constants (24 atoms): 6 s on 4 vCPUs (AMD EPYC).", "phonopy, phonon density of states from given force constants (24 atoms): 3 s on 4 vCPUs (AMD EPYC).", "phonopy, phonon dispersion from given force constants (24 atoms): 2 s on 4 vCPUs (AMD EPYC).", "Together these used 9.3 vCPU-hours."]}}